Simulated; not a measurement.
{"formula": "C6H9N3O5S", "space_group": "Cc", "property": "spin–orbit splittings at the band edges", "method": {"name": "r²SCAN with spin–orbit coupling", "program": "dft", "known_error": "In our tests on 11 semiconductors with no atom heavier than tellurium, r²SCAN's split-off energies were typically 5% under the measured ones (in Carrier and Wei, arXiv:cond-mat/0403409), while its gaps are usually too narrow, and its spin splittings have had only one test against measurement (Sakano et al., arXiv:1205.3005)."}, "notes": ["The bands, and so the gap, were made self-consistent with spin–orbit coupling, with no atom moved.", "Coordinates of k are in the reciprocal axes of the conventional cell.", "The remaining notes are on the crystal's structure and ground state.", "In a crystal of molecules, the gap in r²SCAN+rVV10 was typically 35 to 45% narrower than by G₀W₀ in our tests."], "values": {"r²SCAN_gap_without_the_coupling_eV": 4.15, "r²SCAN_gap_with_the_coupling_eV": 4.15, "valence_top_at": "near k = (0, 0.67, 0)", "conduction_bottom_at": "zone-boundary point k = (1, 0, 0)", "valence_spin_splitting_meV": 1, "conduction_spin_splitting_meV": 0, "conduction_spin_splitting_coefficient_α_eV_Å": "under 0.05"}, "structure": {"cell": {"a": 14.135, "b": 8.091, "c": 8.401, "beta": 106.39}, "sites": [["C", "4a", 0, 0.004, 0], ["C", "4a", 0.0458, 0.1385, 0.5779], ["C", "4a", 0.0526, 0.1508, 0.021], ["C", "4a", 0.1428, 0.137, 0.6771], ["C", "4a", 0.15, 0.1508, 0.1178], ["C", "4a", 0.1959, 0.0094, 0.1966], ["H", "4a", 0.0176, 0.2634, 0.9631], ["H", "4a", 0.1765, 0.2494, 0.737], ["H", "4a", 0.1809, 0.392, 0.0521], ["H", "4a", 0.2068, 0.3574, 0.2566], ["H", "4a", 0.2719, 0.0139, 0.272], ["H", "4a", 0.2785, 0.2802, 0.146], ["H", "4a", 0.4017, 0.2124, 0.7819], ["H", "4a", 0.4246, 0.4991, 0.422], ["H", "4a", 0.5009, 0.0826, 0.8109], ["O", "4a", 0.0431, 0.4527, 0.6396], ["O", "4a", 0.2089, 0.4197, 0.4435], ["O", "4a", 0.313, 0.3943, 0.6883], ["O", "4a", 0.3261, 0.2364, 0.4869], ["O", "4a", 0.3878, 0.2095, 0.0923], ["N", "4a", 0.2063, 0.3031, 0.1419], ["N", "4a", 0.2841, 0.3484, 0.5404], ["N", "4a", 0.4464, 0.1267, 0.8568], ["S", "4a", 0.4781, 0.1751, 0.0502]], "relaxed_in": "r²SCAN+rVV10", "starting_structure": "a measured one from the Crystallography Open Database"}, "ground_state": {"method": "r²SCAN+rVV10", "program": "dft", "energy_above_hull_meV_per_atom": 354, "magnetic_order": "none"}, "notes_on_the_results": {"notes": ["Without the coupling, neither edge is a threefold level that lies clear of the other bands, so no split-off energy is given.", "Spins at the valence edge: the band's two branches lie within 1 meV of each other. The edge is a valley away from the k-points at which time reversal makes them meet, so it has no linear coefficient.", "Spins at the conduction edge: the band's two branches lie within 1 meV of each other. Near the zone-boundary point k = (1, 0, 0) they have no splitting that is linear in k, or one with a coefficient under 0.05 eV Å.", "The remaining notes are on the crystal's structure and ground state.", "Another structure of this formula, in space group P2_1/c, made of separate C₆H₉ON₃ and SO₄ groups, lies 155 meV per atom below the crystal."]}, "run_times": {"this_property": ["r²SCAN single point, 2 runs (48 atoms): 5 s (3×3×3 k-mesh) and 18 s (98 k-points) on 16 vCPUs (AMD EPYC).", "r²SCAN single point with band energies, 2 runs (48 atoms, 3×3×3 k-mesh): 12 s (bands at 14 k-points) and 23 s (bands at 66 k-points) on 16 vCPUs (AMD EPYC).", "r²SCAN+SOC single point with band energies (48 atoms, 3×3×3 k-mesh, with a search for the band edges over many further k-points): 80 s on 16 vCPUs (AMD EPYC).", "Together these used 37 vCPU-minutes."]}}